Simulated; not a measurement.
{"formula": "VZnGa2", "space_group": "I-4m2", "property": "electron–phonon coupling and superconductivity", "method": {"name": "An attempt at harmonic phonons and their coupling to the electrons by linear response in r²SCAN, without spin–orbit coupling, and then at the isotropic Eliashberg equations, with an assumed μ* of 0.13, the conventional value (arXiv:cond-mat/9604124), which we take at the phonons' root mean square energy", "program": "dft", "known_error": "In our tests on 39 superconductors it gave 0.3 to 5.5 times the measured transition temperature, and typically 1.3 times, on 20 its λ was typically 1.5 times the value inferred from experiment, and a few metals that hardly superconduct, or don't, got transitions of up to 12 K."}, "notes": ["The remaining notes are on the crystal's structure and ground state.", "r²SCAN can give a metal moments that are too large, or that the real one lacks, and can choose the wrong order."], "caution": "Some of these results are doubtful; see the notes after them.", "values": {"electron_phonon_coupling_lambda": null, "superconducting_temperature_K": null}, "structure": {"cell": {"a": 3.677, "c": 8.52}, "sites": [["V", "2a", 0, 0, 0], ["Zn", "2c", 0, 0.5, 0.25], ["Ga", "2b", 0, 0, 0.5], ["Ga", "2d", 0, 0.5, 0.75]], "relaxed_in": "r²SCAN", "starting_structure": "a calculated one from the Alexandria database"}, "ground_state": {"method": "r²SCAN", "program": "dft", "energy_above_hull_meV_per_atom": 87, "magnetic_order": "ferromagnetic"}, "notes_on_the_results": {"notes": ["No value is given. The ground state has moments, which a run in PBEsol didn't keep, and this calculation is of the crystal without them.", "The run's numbers follow all the same. They may be far off.", "The DFT code relaxed the crystal again in r²SCAN, where its volume is 1.2% smaller. Linear response gave its harmonic phonons and their coupling to the electrons, on a mesh that stands for a supercell 13 Å wide. The electrons' smearing of 0.4 eV, with which the phonons were calculated, can hide a weak charge-density wave.", "Coupling: λ = 0.22, with 0.42 states per eV per atom at r²SCAN's Fermi level. The phonons that couple have a logarithmic mean of 19.0 meV and a root mean square of 22.1 meV, so λ⟨ω²⟩ = 106 meV². That product goes inversely as the mass of the atoms that move, so it compares the strength of scattering only between crystals of like masses. The highest phonon is 36.8 meV.", "Phonons under 18.5 meV give half of λ. By wavevector, the 43% of the zone that couples most strongly gives half. The three lowest of the 12 branches give 30%. By the atoms that move, V gives 0.06, Zn gives 0.05 and Ga gives 0.11.", "Transition: the isotropic Eliashberg equations give none down to 0.1 K with an assumed repulsion of μ* = 0.13, or even 0.10.", "The coupling makes the electrons 1 + λ = 1.22 times as heavy, and with that their heat capacity over the temperature is γ = 4.85 mJ/(mol K²) per formula unit. The bands alone give a plasma energy of E = 3.9 eV and a Fermi speed of v = 0.44 × 10⁶ m/s, in the mean over directions. With no isotropic transition, no gap, penetration depth or coherence length is given.", "With an eighth of the points on the mesh for the Fermi surface, λ comes out 2% higher. The full mesh's density of states is within 3% of the converged one. The phonons' own mesh wasn't refined. The phonons were calculated directly at only some of the wavevectors that would double the primitive cell, so an instability there could be missed. They are only interpolated at q = (0.5, 0, 0.5) in the reciprocal axes of the cell that is given."]}, "run_times": {"this_property": ["r²SCAN single point (4 atoms, 147 k-points): 2 s on 4 vCPUs (AMD EPYC).", "r²SCAN relaxation (4 atoms, 600 k-points, 5 steps): 16 s on 4 vCPUs (AMD EPYC).", "r²SCAN relaxation (4 atoms, 3,888 k-points, 3 steps): 11 s on 16 vCPUs (AMD EPYC).", "r²SCAN DFPT electron–phonon coupling with its ground state, Boltzmann resistivity and Eliashberg equations (4 atoms, 256 k-points, 32-point q-mesh, 6,912-point fine k- and q-mesh): 30 min on 16 vCPUs (AMD EPYC).", "Together these used 8.2 vCPU-hours."]}}